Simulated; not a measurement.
{"formula": "Li4MnSbO6", "space_group": "C2", "property": "relaxed structure and formation energy", "method": {"name": "r²SCAN+U (U = 1.7 eV on Mn)", "program": "dft", "known_error": "On oxides and halides with a U in our tests, it missed measured formation enthalpies by 0.03 eV per atom and volumes by 1% on average. Its competing phases and elements may have used any of our builds. Put on one zero, their energies agreed within 0.13 meV per atom in nine of ten, but about one magnetic run in fifty ended in another state."}, "notes": ["A learned potential took the relaxation's first steps, and DFT finished it. No distortion of lower symmetry was looked for, except any that an order of spins or orbitals brings, so the crystal may be unstable against one.", "The values with spin–orbit coupling rest on a further run, with no atom moved and the spins started along c. All the others leave it out.", "The hull is built from a list of measured and predicted phases of these elements, in the same method. Most of those were relaxed by a learned potential and then loosely by DFT, which in a few left the potential's cell as it was.", "The energies of the metals with a U, and of O₂, F₂ and Cl₂, each have a shift that is fitted to measured formation enthalpies.", "A label such as Li1 counts that element's sites, in the structure's order.", "The formation energy is relative to bcc Li, Mn's fitted energy, rhombohedral Sb and O₂'s fitted energy.", "Our list of phases has no other structure of this formula, so none was compared.", "Its gap is called direct or indirect in the zone of the magnetic cell, which is twice as large as the crystal's primitive cell and folds its bands.", "In our tests on oxides, the gap in r²SCAN with a U missed measured ones by 0.5 eV on average, and was about as often too wide as too narrow.", "r²SCAN+U can choose the wrong magnetic order, or give one to a crystal that really has none."], "caution": "Some of these results are doubtful; see the notes after them.", "structure": {"cell": {"a": 5.094, "b": 9.048, "c": 5.096, "beta": 108.11}, "sites": [["Li", "2a", 0, 0, 0], ["Li", "2a", 0, 0.3141, 0], ["Li", "2a", 0, 0.6567, 0], ["Li", "2b", 0, 0.1589, 0.5], ["Mn", "2b", 0, 0.8276, 0.5], ["Sb", "2b", 0, 0.4952, 0.5], ["O", "4c", 0.2295, 0.6516, 0.7359], ["O", "4c", 0.237, 0.4841, 0.2608], ["O", "4c", 0.2446, 0.8362, 0.2804]], "relaxed_in": "r²SCAN+U (U = 1.7 eV on Mn)", "before_relaxation": {"source": "a calculated one from the Open Quantum Materials Database", "space_group": "C2", "cell": {"a": 5.107, "b": 9.024, "c": 5.092, "beta": 108.56}, "sites": [["Li", "2a", 0, 0, 0], ["Li", "2a", 0, 0.3146, 0], ["Li", "2a", 0, 0.6593, 0], ["Li", "2b", 0, 0.1584, 0.5], ["Mn", "2b", 0, 0.8276, 0.5], ["Sb", "2b", 0, 0.4955, 0.5], ["O", "4c", 0.2336, 0.653, 0.7394], ["O", "4c", 0.2368, 0.4855, 0.2585], ["O", "4c", 0.243, 0.835, 0.2759]]}}, "values": {"formation_energy_eV_per_atom": -2.115, "energy_above_hull_meV_per_atom": 8, "band_gap_eV": 1.33, "gap_is_direct": false, "least_direct_gap_eV": 1.41, "density_g_per_cm3": 4.47, "volume_Å3_per_atom": 9.3, "magnetic_order": "antiferromagnetic", "kind_of_order_is_decided_in_this_method": true, "net_moment_μB_per_formula_unit": 0.0, "formation_energy_with_spin_orbit_eV_per_atom": -2.111, "band_gap_with_spin_orbit_eV": 1.33, "dimensions_of_bonding": 3, "is_polar": true, "nearest_neighbours_Å": {"Mn–O": 1.92, "Sb–O": 1.97, "Li–O": 2.04}, "neighbours": {"Li1, Li3 and Li4": "6 O at 2.04 to 2.26 Å [LiO₆ octahedron, uneven bonds, angles 83 to 99°]", "Li2": "6 O (2 at 2.14, 2 at 2.17 and 2 at 2.22 Å) [LiO₆ octahedron, angles 82 to 95°]", "Mn": "6 O (2 at 1.92, 2 at 2.07 and 2 at 2.11 Å) [MnO₆ octahedron, uneven bonds, angles 82 to 94°]", "Sb": "6 O (2 at 1.97, 2 at 1.99 and 2 at 2.03 Å) [SbO₆ octahedron, angles 84 to 93°]", "O1, O2 and O3": "1 Sb at 1.97 to 2.03 Å, 4 Li at 2.04 to 2.26 Å and 1 Mn at 1.92 to 2.11 Å"}, "shortest_distances_of_other_pairs_Å": {"Li–Li": 2.84, "Li–Sb": 2.94, "Mn–Sb": 2.96, "Li–Mn": 2.97}, "lowest_mixture_of_other_formulas": [{"formula": "Li3SbO4", "space_group": "P2/c", "share_of_atoms": 0.667, "formation_energy_eV_per_atom": -2.096, "structure_is_from": "the Materials Project"}, {"formula": "LiMnO2", "space_group": "P2_1/c", "share_of_atoms": 0.333, "formation_energy_eV_per_atom": -2.177, "structure_is_by_analogy": true}], "energy_above_that_mixture_meV_per_atom": 8}, "notes_on_the_results": {"notes": ["Through their 6 O, Li1 to Li3 each share edges with 8 Li, 2 Mn and 2 Sb, and corners with 2 Li (Li–O–Li 171 to 175°), 2 Mn and 2 Sb. Through its 6 O, Li4 shares edges with 6 Li, 3 Mn and 3 Sb, and corners with 6 Li (Li–O–Li 171 to 175°). Through its 6 O, Mn shares edges with 9 Li and 3 Sb, and corners with 6 Li. Through its 6 O, Sb shares edges with 9 Li and 3 Mn, and corners with 6 Li.", "The LiMnO₂ in the mixture lies 10 meV per atom below a measured form, which is in space group Pmmn (COD 4001898).", "The relaxed crystal is itself among the listed phases, one from OQMD.", "Occupations of the d shells' natural orbitals, out of 1 for each spin, with U = 1.7 eV on Mn: Mn, majority 1.00 × 3, 0.99, 0.45 and minority 0.25, 0.17, 0.08, 0.07, 0.06.", "The electrons with a U may settle in several states, and this is the lowest that a search found in this cell."]}, "run_times": {"relaxation_and_ground_state": ["The learned potential PET-OMat, first guess at the structure, which DFT may not use (12 atoms): 12 s on 4 vCPUs (AMD EPYC).", "r²SCAN+U single point, 11 runs (spin-polarised): from 10 s (24 atoms, 30 k-points, light settings) to 21 s (24 atoms, 48 k-points, light settings) on 4 vCPUs, summing to 2.9 min.", "r²SCAN+U single point, 5 runs (spin-polarised): from 9 s (24 atoms, 50 k-points, light settings) to 31 s (12 atoms, 360 k-points) on 16 vCPUs, summing to 89 s.", "r²SCAN+U search for the lowest filling of the orbitals (12 atoms, 3×3×3 k-mesh, spin-polarised, light settings): 12 s on 4 vCPUs (Intel Xeon 6975P-C).", "r²SCAN+U search for the lowest filling of the orbitals (24 atoms, 12 k-points, spin-polarised, light settings): 2 s on one H100 GPU.", "r²SCAN+U relaxation (12 atoms, 100 k-points, spin-polarised, 9 steps): 19 s on 4 vCPUs (AMD EPYC 9R45).", "r²SCAN+U single point with band energies (24 atoms, 180 k-points, bands at 134 k-points, spin-polarised): 36 s on 16 vCPUs (AMD EPYC).", "r²SCAN+U single point with band energies (24 atoms, 180 k-points, bands at 34 k-points, spin-polarised): 4 s on one H100 GPU.", "r²SCAN+U single point with band energies (24 atoms, 32 k-points, bands at 14 k-points, spin-polarised): 29 s on 4 vCPUs (Intel Xeon 6975P-C).", "r²SCAN+U+SOC single point with band energies (24 atoms, 32 k-points, bands at 14 k-points): 71 s on 16 vCPUs (AMD EPYC).", "Together these used 69 vCPU-minutes and 6 s of an H100."]}}